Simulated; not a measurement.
{"formula": "AgAu5Si", "space_group": "P4/mmm", "property": "band gap", "method": {"name": "HSE06, without phonons or spin–orbit coupling", "program": "dft", "known_error": "In our tests HSE06 closed several narrow gaps, of up to 0.3 eV, and an optical one of 0.75 eV. A zero can also be false where the real crystal has a lower symmetry."}, "structure": {"cell": {"a": 4.181, "c": 7.03}, "sites": [["Ag", "1a", 0, 0, 0], ["Au", "1c", 0.5, 0.5, 0], ["Au", "4i", 0, 0.5, 0.2918], ["Si", "1d", 0.5, 0.5, 0.5]], "relaxed_in": "r²SCAN", "starting_structure": "a calculated one from the Open Quantum Materials Database"}, "values": {"band_gap_eV": 0.0, "band_gap_with_spin_orbit_eV": null}, "ground_state": {"method": "r²SCAN", "program": "dft", "energy_above_hull_meV_per_atom": 6, "band_gap_eV": 0.0, "band_gap_with_spin_orbit_eV": 0.0, "magnetic_order": "none"}, "notes_on_the_results": {"notes": ["HSE06 with spin–orbit coupling wasn't run, since so plain a metal would have no gap with it either."]}, "run_times": {"this_property": ["HSE06 single point with band energies (7 atoms, 128 k-points, bands at 4 k-points): 69 s on 16 vCPUs (AMD EPYC)."]}}